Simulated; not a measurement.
{"formula": "Cs2NpS2Cl2", "space_group": "I4/mmm", "property": "relaxed structure and formation energy", "method": {"name": "r²SCAN+rVV10", "program": "dft", "known_error": "On compounds of Pa to Cm in our tests, with or without rVV10, it missed over 50 measured formation enthalpies by 0.07 to 0.08 eV per atom and 147 volumes by 2.2% on average."}, "notes": ["A learned potential took the relaxation's first steps, and DFT finished it. No distortion of lower symmetry was looked for, except any that an order of spins or orbitals brings, so the crystal may be unstable against one.", "The values with spin–orbit coupling rest on a further run, with no atom moved and the spins started along c. All the others leave it out. With Pa to Cm we haven't tested the coupling's effect on the formation energy against measurement, and it can differ much between functionals and between programs.", "The hull is built from a list of measured and predicted phases of these elements, in the same method. Most of those were relaxed by a learned potential and then loosely by DFT, which in a few left the potential's cell as it was.", "In our tests the cohesive energies of Th to Cm missed by up to 1 eV per atom.", "Our list of phases has no other structure of this formula, so none was compared.", "A partly filled 5f shell has several states in r²SCAN, and a calculation can end in one that is up to 0.1 eV per atom above the lowest, with another gap and another ranking of the magnetic orders.", "The moments on neptunium are the spins alone, without the orbital moment, which opposes the spin and is usually as large or larger. The real moments on neptunium, and their order, may be quite different, or they may vanish.", "Neptunium has no stable isotope, so this crystal is radioactive.", "r²SCAN+rVV10 can choose the wrong magnetic order, or give one to a crystal that really has none."], "caution": "Some of these results are doubtful; see the notes after them.", "structure": {"cell": {"a": 5.261, "c": 17.358}, "sites": [["Cs", "4e", 0, 0, 0.358], ["Np", "2a", 0, 0, 0], ["S", "4c", 0, 0.5, 0], ["Cl", "4e", 0, 0, 0.1574]], "relaxed_in": "r²SCAN+rVV10", "before_relaxation": {"source": "a calculated one from the Alexandria database", "space_group": "I4/mmm", "cell": {"a": 5.281, "c": 17.795}, "sites": [["Cs", "4e", 0, 0, 0.3581], ["Np", "2a", 0, 0, 0], ["S", "4c", 0, 0.5, 0], ["Cl", "4e", 0, 0, 0.155]]}}, "values": {"formation_energy_eV_per_atom": -2.079, "energy_above_hull_meV_per_atom": 53, "cohesive_energy_eV_per_atom": 4.26, "band_gap_eV": 0.98, "gap_is_direct": true, "least_direct_gap_eV": 0.98, "density_g_per_cm3": 4.41, "volume_Å3_per_atom": 34.32, "magnetic_order": "antiferromagnetic", "kind_of_order_is_decided_in_this_method": false, "net_moment_μB_per_formula_unit": 0.0, "formation_energy_with_spin_orbit_eV_per_atom": -2.075, "band_gap_with_spin_orbit_eV": 0.92, "dimensions_of_bonding": 3, "is_polar": false, "nearest_neighbours_Å": {"Np–S": 2.63, "Np–Cl": 2.73, "Cs–Cl": 3.48}, "neighbours": {"Cs": "5 Cl (1 at 3.48 and 4 at 3.73 Å) and 4 S at 3.60 Å", "Np": "4 S at 2.63 Å and 2 Cl at 2.73 Å [NpS₄Cl₂ octahedron]", "S": "2 Np at 2.63 Å (180° apart) and 4 Cs at 3.60 Å", "Cl": "1 Np at 2.73 Å and 5 Cs (1 at 3.48 and 4 at 3.73 Å)"}, "lowest_mixture_of_other_formulas": [{"formula": "CsCl", "space_group": "Pm-3m", "share_of_atoms": 0.571, "formation_energy_eV_per_atom": -2.341, "structure_is_from": "the Materials Project"}, {"formula": "Np3S5", "space_group": "Pnma", "share_of_atoms": 0.286, "formation_energy_eV_per_atom": -2.07, "structure_is_from": "the Materials Project"}, {"formula": "NpS3", "space_group": "P2_1/m", "share_of_atoms": 0.143, "formation_energy_eV_per_atom": -1.421, "structure_is_by_analogy": true}], "energy_above_that_mixture_meV_per_atom": 53}, "notes_on_the_results": {"notes": ["Through its 4 S and 2 Cl, Np shares corners with 4 Np (Np–S–Np 180°). That count leaves out Cs.", "The formation energy is relative to bcc Cs, α-Np, orthorhombic S₈ and Cl₂ molecules.", "The magnetic order is undecided, since the states that were compared may fill their orbitals differently.", "Its gap is called direct or indirect in the zone of the magnetic cell, which is twice as large as the crystal's primitive cell and folds its bands. r²SCAN puts the filled 5f levels of neptunium too high and the empty ones too low, so the real gap may be much wider than r²SCAN's."]}, "run_times": {"relaxation_and_ground_state": ["The learned potential PET-OMat, first guess at the structure, which DFT may not use (7 atoms): 10 s on 4 vCPUs (AMD EPYC).", "r²SCAN+rVV10 single point, 8 runs (7 atoms): from 33 s (243 k-points, light settings) to 58 s (288 k-points, spin-polarised, light settings) on 4 vCPUs (Intel Xeon), summing to 6.3 min.", "r²SCAN+rVV10 single point, 5 runs (spin-polarised): from 26 s (14 atoms, 128 k-points, light settings) to 2.3 min (14 atoms, 144 k-points, light settings) on 16 vCPUs (Intel Xeon), summing to 5.3 min.", "r²SCAN+rVV10 relaxation, 4 runs (spin-polarised): from 27 s (7 atoms, 147 k-points, 5 steps) to 3.9 min (14 atoms, 36 k-points, 5 steps) on 16 vCPUs, summing to 9.2 min.", "r²SCAN+rVV10 single point with band energies, 3 runs (14 atoms, spin-polarised): from 97 s (96 k-points, bands at 24 k-points) to 2.1 min (96 k-points, bands at 98 k-points) on 16 vCPUs (Intel Xeon), summing to 5.9 min.", "r²SCAN+rVV10+SOC single point with band energies (14 atoms, 30 k-points, bands at 10 k-points): 5.5 min on 16 vCPUs (Intel Xeon).", "Together these used 7.4 vCPU-hours."]}}